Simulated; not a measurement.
{"formula": "BN", "space_group": "F-43m", "property": "point defect", "of": {"defect": "S on N's site"}, "method": {"name": "r²SCAN supercell at one k-point, searched from several starting structures in PBEsol, corrected for its size, and set against HSE06's band edges, with the energies of the states that are stable or nearly so from a larger supercell of 280 atoms", "program": "VASP 6.6.1, with our DFT code for the band edges and the permittivity, and pydefect 0.10.1 for the correction", "known_error": "Twenty donors' levels were 0.15 eV from measured ones on average, but the seven deeper than 0.1 eV were 0.4 off and the worst 1.4; formation energies were 0.5 eV off for Schottky and Frenkel pairs, nearly all in halides, and a like calculation of neutral oxygen vacancies was 0.8 eV off; those tests had no larger supercell."}, "notes": ["Charges from +1 to −1 were calculated, in a supercell of 128 atoms whose images lie 10.2 Å apart. There, at one mean-value k-point, away from Γ, VASP relaxed seven defect structures with PBEsol, and then, with r²SCAN, the best at each charge that the defect held. A relaxation stops, often at its first step in the second functional, once it is predicted to gain under 4 meV more in the first or 8 meV in the second, and that gain is counted. One that runs out of steps may have up to 50 meV left. The size correction (after Kumagai and Oba) uses a static permittivity of 6.9.", "N₂ is taken as no richer than at 1000 K and 1 bar, and all else is at 0 K.", "A DX centre isn't ruled out, since the search has missed that deep state of charge −1 in other such donors. Only the nearest neighbours are listed, so longer bonds may be left out. HSE06 often makes so wide a gap too narrow, by a few tenths of an eV or, in the widest, by over 2 eV, so levels may lie further from one edge or both than is given, and one just inside the true gap may be missed. The edges' error also passes into the formation energies of charged states, and of those with a shallow or localised carrier.", "The remaining notes are on the crystal's structure and ground state.", "The measured crystal that matches it was made under high pressure, and may be only metastable at normal pressure.", "A real form can lie above another if it is made at high pressure or temperature. DFT can also misrank two forms, as r²SCAN puts rutile above anatase, and hcp Co above bcc.", "The gap in r²SCAN is typically 20 to 30% too narrow, by our tests."], "caution": "Some of these results are doubtful; see the notes after them.", "values": {"host_band_gap_eV": 5.8, "stable_charges": [1, 0], "further_charges_may_be_stable": true, "transition_levels": [{"charges": "+1/0", "above_valence_band_eV": 5.69, "below_conduction_band_eV": 0.11, "kind": "shallow donor"}], "formation_energy_with_fermi_level_at_valence_band_top_eV": {"+1": 1.5, "0": 7.18}, "formation_energy_with_fermi_level_in_mid_gap_eV": 4.4, "growth_for_these_energies": {"favours_the_defect": "most", "chemical_potentials_from_elements_at_0_K_eV": {"S": -0.71, "N": -2.4}, "in_equilibrium_with": ["solid BS from our own calculations"]}}, "measured": ["Measured on BN (cubic, F-43m): defect level below the conduction band 0.32 eV (single crystal, for S, donor, activation energy)."], "structure": {"cell": {"a": 3.61}, "sites": [["B", "4a", 0, 0, 0], ["N", "4c", 0.25, 0.25, 0.25]], "relaxed_in": "r²SCAN", "starting_structure": "a measured one from the Crystallography Open Database"}, "ground_state": {"method": "r²SCAN", "program": "our DFT code", "energy_above_hull_meV_per_atom": 59, "magnetic_order": "none"}, "notes_on_the_results": {"notes": ["Aligned by the mean electrostatic potential, HSE06's valence-band top lies 0.70 eV below r²SCAN's, and its conduction-band bottom 0.12 eV above r²SCAN's, whose gap is 4.98 eV with the supercell's settings. Unless it is said below, a deep level stays put while those edges move, so its depth changes by that edge's shift.", "With r²SCAN, VASP also relaxed the states that are stable or nearly so in a larger supercell, of 280 atoms whose images lie 13.0 Å apart, and corrected them likewise. That changed their energies by −0.08 eV at +1. The results include those changes, while the structures and any other state's energy are the first cell's. Counting from the valence-band top, the first cell alone gave (+1/0) shallow, about 0.11 eV from the conduction-band bottom by a hydrogen-like model.", "The level (+1/0) is shallow: no deeper state of its electron was found by a search that began in PBEsol, and a hydrogen-like model with a calculated band mass of 0.38 free-electron masses binds it by roughly 0.11 eV.", "At a charge of +1, it has 4 B at 1.78 Å, where N had 4 B at 1.56 Å.", "With the Fermi level at the valence-band top, the formation energy is 14.12 eV at a charge of −1. By these runs that charge is never stable, and in a larger cell the defect may not keep it.", "The remaining notes are on the crystal's structure and ground state.", "The crystal lies 59 meV per atom above another structure of this formula, a measured one (COD 9008997) in space group P6_3/mmc, whose strongest bonds, judged by their lengths, form layers."]}, "run_times": {"this_property": ["Our DFT code, r²SCAN single point (2 atoms, 9×9×9 k-mesh): 5 s on 4 vCPUs (AMD EPYC).", "Our DFT code, HSE06 single point with band energies (2 atoms, 432 k-points, bands at 1 k-point): 8 s on 16 vCPUs (AMD EPYC).", "Our DFT code, r²SCAN single point with band energies (2 atoms, 11×11×11 k-mesh, bands at 4 k-points): 2 s on 4 vCPUs (Intel Xeon 6975P-C).", "Our DFT code, r²SCAN DFPT Γ-point phonons, permittivity and Born charges with their ground state (2 atoms, 9×9×9 k-mesh, 9×9×9 k-mesh for the density and further k-points of its own for the field's response): 5 s on 4 vCPUs (Intel Xeon 6975P-C).", "pydefect, finite-size charge corrections, 8 runs: 2 to 4 s each on 4 vCPUs (Intel Xeon), summing to 19 s.", "Its runs, timed or not, include those on the perfect crystal, and any on an element, but not those behind its hull of competing phases."]}}